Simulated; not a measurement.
{"formula": "C17H15NO4", "space_group": "P1", "property": "refractive index and optical absorption", "method": {"name": "r²SCAN+rVV10 by independent particles, moved to HSE06's gap, without excitons, local fields, phonons or spin–orbit coupling", "program": "dft", "known_error": "In our tests on three crystals of molecules or rare-gas atoms the refractive index was 6 to 9% too high, partly because their relaxed cells are denser than the measured ones."}, "notes": ["Local fields, which are strong in a molecule or a molecular ion, would lower the index most along its bonds, and can halve the birefringence, though they hardly changed a carbonate's.", "The onsets rest on HSE06's gap, which is too narrow in such crystals, and leave out excitons, which lower a real edge and so take back much of that error, or reverse it. In our two tests, that gap lay 0.3 and 0.4 eV above the measured edge of absorption.", "Coordinates of k are in the reciprocal axes of the conventional cell.", "The remaining notes are on the crystal's structure and ground state.", "In a crystal of molecules, the gap in r²SCAN+rVV10 was typically 35 to 45% narrower than by G₀W₀ in our tests."], "values": {"refractive_index_at_long_wavelengths": 1.81, "electronic_permittivity": 3.29, "refractive_index_at_589_nm": 1.88, "refractive_index_at_589_nm_by_polarisation": {"at 37° from c": 1.58, "at 28° from a": 1.98, "at 46° from b": 2.05}, "birefringence_at_long_wavelengths": 0.389, "birefringence_at_589_nm": 0.468, "abbe_number": 15, "onset_of_direct_absorption_at_1_per_μm_eV": 3.52, "onset_above_band_gap_eV": 0.02, "onset_of_direct_absorption_at_10_per_μm_eV": 3.57, "direct_absorption_at_589_nm_per_μm": 0, "efficiency_of_an_ideal_solar_cell_0.5_μm_thick_by_direct_absorption_percent": 1.2}, "structure": {"cell": {"a": 6.147, "b": 7.513, "c": 7.818, "alpha": 69.74, "beta": 87.3, "gamma": 88.88}, "sites": [["C", "1a", 0, 0, 0], ["C", "1a", 0.0355, 0.6569, 0.7414], ["C", "1a", 0.0623, 0.3195, 0.7471], ["C", "1a", 0.0933, 0.4539, 0.8592], ["C", "1a", 0.074, 0.8224, 0.1048], ["C", "1a", 0.1145, 0.9515, 0.4826], ["C", "1a", 0.133, 0.1215, 0.8595], ["C", "1a", 0.1858, 0.7726, 0.5946], ["C", "1a", 0.2548, 0.0715, 0.3513], ["C", "1a", 0.2815, 0.766, 0.0657], ["C", "1a", 0.3399, 0.0589, 0.8233], ["C", "1a", 0.4, 0.716, 0.5719], ["C", "1a", 0.4163, 0.8809, 0.9246], ["C", "1a", 0.4693, 0.0155, 0.332], ["C", "1a", 0.5408, 0.8371, 0.4412], ["C", "1a", 0.78, 0.3574, 0.5171], ["C", "1a", 0.8327, 0.3284, 0.6877], ["H", "1a", 0.1713, 0.3692, 0.6259], ["H", "1a", 0.1971, 0.2086, 0.2647], ["H", "1a", 0.2639, 0.4439, 0.8964], ["H", "1a", 0.4407, 0.149, 0.7104], ["H", "1a", 0.4611, 0.58, 0.6582], ["H", "1a", 0.5804, 0.1127, 0.2329], ["H", "1a", 0.5749, 0.831, 0.8947], ["H", "1a", 0.7074, 0.7924, 0.4278], ["H", "1a", 0.612, 0.3629, 0.4788], ["H", "1a", 0.7058, 0.309, 0.7946], ["H", "1a", 0.8399, 0.4899, -0.0038], ["H", "1a", 0.8382, 0.0452, 0.0281], ["H", "1a", 0.9037, 0.3765, 0.4085], ["H", "1a", 0.9492, 0.9953, 0.5031], ["H", "1a", 0.974, 0.7267, 0.2145], ["O", "1a", 0.2654, 0.5, 0.3241], ["O", "1a", 0.5213, 0.5136, 0.1204], ["O", "1a", 0.8585, 0.7177, 0.7748], ["O", "1a", 0.9605, 0.3994, 0.0198], ["N", "1a", 0.361, 0.5813, 0.177]], "relaxed_in": "r²SCAN+rVV10", "starting_structure": "a measured one from the Crystallography Open Database"}, "ground_state": {"method": "r²SCAN+rVV10", "program": "dft", "energy_above_hull_meV_per_atom": 306, "magnetic_order": "none"}, "notes_on_the_results": {"notes": ["Every transition is moved up by 0.87 eV, which makes the least direct gap 3.52 eV, as in HSE06. The band gap in HSE06 is 3.50 eV, and without phonons nothing is absorbed between the two.", "The transition across r²SCAN+rVV10's least direct gap, at a point near k = (0.51, −0.39, 0.25), is weak: its Kane energy 2|p|²/m is 0.23 eV, as a mean over polarisations. The first transition at that point whose mean Kane energy is 1 eV or more lies 2.85 eV higher. But absorption is strong just above that gap, so the transition across the least direct gap doesn't describe the edge.", "The polarisations' onsets lie close together: their spread, from where one reaches 1 per μm to where all do, is 0.08 eV.", "Up to 11 eV, the mean ε₂, smoothed by 0.1 eV, has 5 peaks, of which the lowest in energy and the most prominent are 2.1 at 4.0 eV, 2.7 at 4.9 eV, 3.0 at 5.6 eV and 4.4 at 6.4 eV.", "The remaining notes are on the crystal's structure and ground state.", "Its volume ends 9% smaller than in the measured structure from which it began. The calculation leaves out thermal and zero-point expansion."]}, "run_times": {"this_property": ["HSE06 single point with band energies (37 atoms, 36 k-points, bands at 8 k-points): 39 s on 16 vCPUs (AMD EPYC).", "r²SCAN+rVV10 single point with independent-particle optics (37 atoms, 48 k-points, 142 bands, k·p interpolation between the k-points): 34 s on 16 vCPUs (AMD EPYC).", "r²SCAN+rVV10 single point with independent-particle optics (37 atoms, 48 k-points, 1 k-point for the optics, 51 empty bands): 29 s on 16 vCPUs (AMD EPYC).", "Together these used 27 vCPU-minutes."]}}